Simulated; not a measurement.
{"formula": "K3FeAs2O6", "space_group": "P-3m1", "property": "magnetic ordering temperature, exchange couplings and magnons", "method": {"name": "r²SCAN+U (U = 2.5 eV on Fe) fit to collinear orders' energies, with a classical Monte Carlo", "program": "The DFT code and UppASD 6.0.2", "known_error": "On oxides and fluorides with a U it was mostly too low, and came within a quarter of the measured ordering temperature for 7 of 9 in our first test but only 1 of 11 in a second, where it gave 0.1 to 2 times the measured one, and it was far too high for a ferromagnetic iodide."}, "notes": ["These values belong to the calculated collinear order, which may well not be the real one, and another order would have others.", "The couplings are from the energies of collinear orders, with the relaxed crystal held. 6 runs were made, in cells of up to 24 atoms. The k-meshes have 24 to 36 points.", "They are fitted to E = −Σ J e·e over pairs of unit vectors, so a positive J favours parallel spins. There are 3 couplings, out to 8.9 Å, which take in those of longer bonds. They have as many terms as there are energies, so nothing tests the fit.", "The model leaves out anisotropy, which can hold a collinear order against a small gain.", "The Curie–Weiss temperature is much rougher than an ordering temperature, and can have the wrong sign where couplings compete.", "A coupling's neighbours are the number of such pairs that an atom of its first site has, on average.", "With the same couplings, quantum spins S would have mean-field and Curie–Weiss temperatures (S + 1)/S times as large as these classical ones.", "With a U the couplings and magnons may still be too strong. Classical spins order too low, which can hide that in the temperature.", "The remaining notes are on the crystal's structure and ground state.", "In our tests on oxides, the gap in r²SCAN with a U missed measured ones by 0.5 eV on average, and was about as often too wide as too narrow.", "r²SCAN+U can choose the wrong magnetic order, or give one to a crystal that really has none."], "caution": "Some of these results are doubtful; see the notes after them.", "structure": {"cell": {"a": 5.609, "c": 6.875}, "sites": [["K", "1a", 0, 0, 0], ["K", "2d", "1/3", "2/3", 0.3324], ["Fe", "1b", 0, 0, 0.5], ["As", "2d", "1/3", "2/3", 0.7884], ["O", "6i", 0.1702, 0.8298, 0.6772]], "relaxed_in": "r²SCAN+U (U = 2.5 eV on Fe)", "starting_structure": "a calculated one from the Alexandria database"}, "values": {"neel_temperature_K": null, "mean_field_temperature_K": null, "curie_weiss_temperature_K": -16, "model_keeps_the_order": false, "magnon_bandwidth_meV": null, "mean_spins_with_what_they_induce_μB": {"Fe": 5.0}, "chief_couplings": [{"pair": "Fe–Fe", "distance_Å": 5.61, "neighbours": 6, "spins": "67% opposed", "J_meV": -0.44}, {"pair": "Fe–Fe", "distance_Å": 6.87, "neighbours": 2, "spins": "parallel", "J_meV": -0.05}, {"pair": "Fe–Fe", "distance_Å": 8.87, "neighbours": 12, "spins": "67% opposed", "J_meV": -0.12}]}, "ground_state": {"method": "r²SCAN+U", "program": "dft", "energy_above_hull_meV_per_atom": 32, "magnetic_order": "antiferromagnetic"}, "notes_on_the_results": {"notes": ["All of one atom's couplings add up to: Fe +1.25 meV. In such a sum each counts as positive where it favours this order. In the model, parallel spins lie 2.7 meV per spin above this order, with the structure held.", "Cooled in UppASD, the model ends in a spiral or canted state, 0.34 meV per spin below this order. That gain is 35.0% of the cooled state's energy. In that state the Fe–Fe pairs at 5.61 Å that are parallel in this order have a mean cosine of −0.50, and the Fe–Fe pairs at 5.61 Å that are opposed in this order have a mean cosine of −0.50.", "In a classical Monte Carlo (UppASD) the cooled state orders at 4.7 K, against 7.4 K in mean field. Since that state isn't the collinear order that was calculated, neither of its temperatures is given as a value."]}, "run_times": {"this_property": ["r²SCAN+U single point, 4 runs (24 atoms, spin-polarised): from 27 s (36 k-points) to 36 s (24 k-points) on 4 vCPUs (Intel Xeon), summing to 2.2 min.", "r²SCAN+U single point, 2 runs (24 atoms, 36 k-points, spin-polarised): 16 s each on 16 vCPUs (Intel Xeon).", "UppASD, classical Heisenberg Monte Carlo temperature scan with the model's ground state (2 spins and 20 couplings per cell, supercells of some thousands of spins): 36 s on 16 vCPUs (AMD EPYC).", "Together these used 27 vCPU-minutes."]}}